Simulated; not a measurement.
{"material": "amorphous SiO₂/largely crystalline HfO₂ with an oxide layer of 50% Ag and 50% Dy", "family": "dipole layers between amorphous silica and largely crystalline hafnia", "design": {"dopant": "Ag", "codopant": "Dy", "share": 50}, "added_cations_1e14_per_cm2": {"Ag": 3.63, "Dy": 3.63}, "method": "Learned potentials made this structure. NEP89 quenched the two films, and PET-MAD relaxed them, and then, with every mass set to 25 u, melted the middle of the stack at 5000 K, held it at 3200 K for 4.5 ps, cooled it to 1400 K in 9 ps and then to 100 K, and relaxed it. r²SCAN in our DFT code at 500 eV (PAW, Γ point, dipole correction) then relaxed it for up to 12 steps, towards 0.12 eV/Å. Atoms tagged 0 stayed where the potentials put them, and those tagged 2 moved as one body. The undoped stacks' and crystalline oxides' values were calculated beforehand in our DFT code, with the same PAW files. A threshold shift is the vacuum step of a blank, which is the same stack with a layer of HfO₂, less this stack's. The learned potential is poor for open 4f shells, so it melted Y in place of Dy, and only the DFT relaxation tells the two apart. There Dy is trivalent, with its 4f electrons held in the core, so their levels are left out of the gap.", "check_against_measurements": "This method missed its check: for six elements, differences between mean shifts were 0.32 V off, where 0.25 was allowed and predicting no change gives 0.44. That supports a large change's direction, and not its size. The other quantities are unchecked. No measured shift was compared for Ag. Measured with Dy alone, in other stacks: about −0.25 V from a 1 nm cap, of which an unknown share reached the interface (Van Elshocht et al., Journal of Vacuum Science and Technology B 27, 209, 2009).", "limits": "There is no silicon channel, gate metal or fixed charge, and the layer was put at the interface by hand. The potentials have no explicit long-range electrostatics. PET-MAD's energies favour large dipoles more than r²SCAN's do, so it probably exaggerates differences between layers. The slab's free faces can set its gap. The melt's height is fixed by an assumed volume for each oxide, which the added thickness mostly repeats.", "note": "This is one small glass. Its step scatters from glass to glass by 0.6 to 1.2 V, depending on the layer, so only the mean of many is a prediction. A state's shares are as our DFT code divides it among the atoms, and another division would give other shares.", "caution": "Some of these results are doubtful; see the notes after them.", "zero_of_the_shifts": "The blank only adds HfO₂ to HfO₂, which should shift nothing, yet its vacuum step lies 0.26 ± 0.05 V from that of the stack with no layer, for an unknown cause. So the zero of these shifts is unsure by about that much, and those from the blank were mostly more negative than the measured ones.", "threshold_shift_of_all_cells_V": {"mean": -0.834, "standard_error": 0.084, "cells": 120, "mean_from_the_stack_with_no_layer": -0.566}, "r2SCAN": {"vacuum_step_hafnia_less_silica_eV": -1.88, "slab_gap_eV": 2.584, "highest_filled_state_shares": {"Si": 0.0, "O": 0.56, "Hf": 0.03, "Ag": 0.41, "Dy": 0.01}, "lowest_empty_state_shares": {"Si": 0.02, "O": 0.45, "Hf": 0.09, "Ag": 0.41, "Dy": 0.02}, "threshold_shift_V": 0.039, "largest_force_left_eV_per_angstrom": 0.743, "dopants": {"Ag": {"effective_coordination_number": 2.32, "oxygen_bond_angstrom": 2.199, "share_of_its_oxygens_on_Si": 0.43, "share_of_its_oxygens_on_Hf": 0.43}, "Dy": {"effective_coordination_number": 5.02, "oxygen_bond_angstrom": 2.253, "share_of_its_oxygens_on_Si": 0.63, "share_of_its_oxygens_on_Hf": 0.42}}, "Si_O_Si_bridges": 39, "oxygens_on_one_Si": 18, "O_O_bonds": 0}, "structure_from_the_learned_potentials": {"cell_angstrom": [10.5, 10.5, 29.0], "elements": "Si O O O O Si Si O O O Si O Si O O Si Si O Si Si O O O O O O O Si O O Si O O O O O O O Si O Si Si O O Si O Si O O O O Si O O O O Si O O O Si O O Si O O Si O O Si Si Si O O O O Hf O O Hf Hf O O O O O Hf O O O O O Hf O O O Hf O O O O O O Hf O O Hf Hf Hf O O O O O Hf O O Hf Hf Hf O O Hf O O Hf O O O O Hf Hf O O Hf O Hf O Hf Hf O Hf Hf O O O Ag O Dy O O Ag O O Dy Dy Ag Dy Ag O", "tags": "1111101001001000110101010100110100111100100110101001001000011110010110111121112112111211121211222122111121221212211111122222212121221122221222221111111111111111", "positions_angstrom": [[9.974, 2.318, 12.105], [8.359, 7.983, 10.367], [9.797, 3.554, 16.315], [2.434, 8.928, 14.541], [10.404, 3.923, 12.31], [1.683, 9.349, 5.962], [9.191, 6.832, 9.655], [3.358, 4.165, 8.557], [4.925, 0.256, 5.719], [2.006, 8.149, 18.074], [9.61, 0.079, 6.146], [5.833, 0.377, 8.186], [4.535, 1.839, 11.224], [0.012, 7.313, 8.838], [5.95, 8.423, 5.39], [5.747, 9.278, 8.456], [7.71, 1.599, 9.951], [1.694, 5.61, 12.24], [7.364, 8.308, 6.234], [9.666, 6.988, 16.438], [2.105, 6.207, 7.805], [8.624, 7.084, 15.226], [8.967, 1.576, 5.968], [0.895, 1.803, 11.496], [4.511, 8.769, 7.511], [5.908, 9.021, 10.052], [7.072, 8.589, 7.817], [4.584, 9.181, 5.916], [1.453, 10.446, 9.781], [7.392, 1.448, 18.048], [1.116, 0.447, 8.267], [6.16, 1.73, 10.601], [8.209, 4.13, 6.658], [3.106, 8.949, 5.239], [9.71, 5.915, 10.894], [4.171, 8.188, 16.716], [8.051, 0.023, 10.009], [7.453, 9.378, 12.361], [8.014, 2.541, 6.89], [8.266, 6.064, 8.558], [1.619, 8.651, 13.151], [0.682, 6.831, 7.433], [0.907, 7.991, 6.355], [3.452, 0.582, 11.641], [7.405, 9.227, 10.762], [1.533, 2.036, 8.252], [1.849, 0.483, 11.276], [8.243, 2.182, 8.462], [2.66, 7.94, 12.143], [2.145, 10.183, 7.274], [6.48, 2.259, 6.482], [7.358, 3.924, 19.348], [10.131, 0.107, 7.703], [10.202, 5.732, 6.777], [10.471, 8.403, 16.526], [7.892, 6.78, 6.065], [8.597, 5.654, 7.009], [3.987, 2.076, 7.292], [8.492, 9.428, 5.826], [1.316, 4.797, 9.867], [5.484, 7.204, 16.538], [3.394, 6.393, 10.217], [8.74, 2.301, 11.036], [5.31, 1.259, 6.923], [0.48, 10.253, 5.268], [3.675, 2.154, 9.894], [3.064, 2.584, 8.49], [1.183, 10.02, 12.396], [4.365, 5.83, 12.591], [2.675, 5.5, 9.125], [3.136, 6.426, 11.853], [0.533, 5.059, 11.247], [5.257, 6.143, 17.845], [8.353, 10.412, 15.572], [2.03, 9.313, 21.948], [2.132, 0.214, 18.101], [7.504, 9.96, 17.374], [8.875, 9.065, 18.542], [9.029, 9.313, 21.946], [3.724, 9.449, 18.34], [2.033, 6.726, 19.621], [3.781, 8.987, 23.76], [5.47, 10.42, 18.028], [9.158, 6.356, 17.89], [0.229, 0.384, 20.04], [2.026, 1.34, 21.746], [0.105, 4.526, 18.049], [0.257, 5.538, 19.95], [3.803, 5.464, 20.1], [5.53, 4.061, 21.946], [7.264, 2.687, 20.387], [9.03, 4.065, 21.95], [5.511, 6.85, 19.753], [0.335, 5.871, 16.171], [3.779, 1.294, 23.7], [0.279, 6.546, 23.711], [3.781, 10.426, 22.23], [1.149, 2.246, 15.164], [7.28, 6.545, 23.706], [2.031, 4.065, 21.945], [3.894, 8.027, 19.735], [7.347, 0.214, 20.136], [3.864, 0.217, 20.084], [5.694, 1.438, 19.525], [0.282, 3.735, 23.759], [0.323, 8.113, 19.867], [5.529, 7.84, 23.336], [0.279, 10.428, 22.231], [9.822, 1.684, 15.713], [7.278, 3.735, 23.761], [0.942, 2.927, 18.877], [0.279, 8.988, 23.759], [9.027, 1.341, 21.749], [6.668, 3.518, 14.462], [4.049, 4.301, 18.059], [3.818, 2.588, 19.198], [4.111, 3.628, 16.322], [8.9, 1.464, 19.548], [8.957, 7.28, 19.728], [9.029, 7.841, 23.337], [9.031, 6.592, 21.752], [3.781, 6.545, 23.708], [5.529, 2.589, 23.336], [5.527, 1.34, 21.75], [0.279, 1.295, 23.703], [2.122, 1.559, 19.633], [7.278, 8.986, 23.76], [2.142, 5.366, 18.048], [5.527, 6.588, 21.753], [8.866, 3.602, 18.822], [9.03, 2.59, 23.335], [2.029, 7.842, 23.34], [7.289, 5.399, 20.031], [6.021, 3.63, 18.497], [0.28, 5.18, 22.237], [5.531, 9.311, 21.944], [3.781, 5.178, 22.235], [7.28, 1.294, 23.707], [0.376, 9.501, 18.312], [7.28, 5.177, 22.234], [2.028, 6.592, 21.755], [2.03, 2.59, 23.332], [7.281, 10.428, 22.233], [3.78, 3.736, 23.76], [7.099, 7.936, 19.914], [5.499, 6.322, 15.239], [7.747, 5.223, 14.817], [4.63, 2.763, 12.507], [8.81, 8.885, 13.978], [9.502, 1.735, 13.549], [0.227, 7.945, 13.543], [6.919, 1.77, 13.134], [2.599, 5.426, 14.867], [9.877, 0.794, 17.596], [2.226, 7.249, 15.941], [4.646, 4.46, 14.233], [2.157, 0.473, 14.933], [0.866, 4.367, 14.546], [6.934, 2.593, 16.274], [6.72, 8.201, 16.858]]}, "structure_after_r2SCAN": {"cell_angstrom": [10.5, 10.5, 29.0], "elements": "Si O O O O Si Si O O O Si O Si O O Si Si O Si Si O O O O O O O Si O O Si O O O O O O O Si O Si Si O O Si O Si O O O O Si O O O O Si O O O Si O O Si O O Si O O Si Si Si O O O O Hf O O Hf Hf O O O O O Hf O O O O O Hf O O O Hf O O O O O O Hf O O Hf Hf Hf O O O O O Hf O O Hf Hf Hf O O Hf O O Hf O O O O Hf Hf O O Hf O Hf O Hf Hf O Hf Hf O O O Ag O Dy O O Ag O O Dy Dy Ag Dy Ag O", "tags": "1111101001001000110101010100110100111100100110101001001000011110010110111121112112111211121211222122111121221212211111122222212121221122221222221111111111111111", "positions_angstrom": [[10.205, 2.357, 11.93], [8.313, 7.987, 10.356], [10.701, 3.313, 15.892], [2.557, 8.446, 14.196], [10.549, 3.963, 12.231], [1.683, 9.349, 5.962], [9.185, 6.85, 9.659], [3.358, 4.165, 8.557], [4.925, 0.256, 5.719], [2.892, 7.883, 17.459], [9.61, 0.079, 6.146], [5.833, 0.377, 8.186], [4.648, 1.895, 11.122], [0.012, 7.313, 8.838], [5.95, 8.423, 5.39], [5.747, 9.278, 8.456], [7.79, 1.621, 9.954], [1.831, 5.66, 12.242], [7.364, 8.308, 6.234], [10.474, 6.647, 15.936], [2.105, 6.207, 7.805], [9.337, 6.456, 14.85], [8.967, 1.576, 5.968], [1.183, 1.954, 11.355], [4.511, 8.769, 7.511], [5.877, 9.025, 10.053], [7.072, 8.589, 7.817], [4.584, 9.181, 5.916], [1.529, 10.457, 9.781], [8.193, 1.371, 17.524], [1.116, 0.447, 8.267], [6.255, 1.831, 10.572], [8.209, 4.13, 6.658], [3.106, 8.949, 5.239], [9.739, 6.002, 10.944], [5.075, 8.114, 16.122], [8.044, 0.027, 10.055], [7.358, 9.337, 12.378], [8.014, 2.541, 6.89], [8.266, 6.064, 8.558], [1.584, 8.658, 12.879], [0.682, 6.831, 7.433], [0.907, 7.991, 6.355], [3.684, 0.585, 11.623], [7.364, 9.23, 10.76], [1.533, 2.036, 8.252], [2.058, 0.559, 11.227], [8.243, 2.182, 8.462], [2.474, 8.032, 11.665], [2.145, 10.183, 7.274], [6.48, 2.259, 6.482], [8.282, 3.759, 18.87], [10.131, 0.107, 7.703], [10.202, 5.732, 6.777], [11.04, 8.146, 16.11], [7.892, 6.78, 6.065], [8.597, 5.654, 7.009], [3.987, 2.076, 7.292], [8.492, 9.428, 5.826], [1.325, 4.891, 9.88], [6.384, 7.121, 15.97], [3.569, 6.298, 10.157], [8.948, 2.292, 10.918], [5.31, 1.259, 6.923], [0.48, 10.253, 5.268], [3.711, 2.052, 9.822], [3.064, 2.584, 8.49], [1.428, 10.235, 12.462], [4.398, 6.287, 12.698], [2.675, 5.5, 9.125], [3.205, 6.59, 11.733], [0.587, 5.184, 11.27], [6.14, 6.048, 17.243], [9.047, 10.202, 15.282], [2.965, 9.157, 21.416], [2.979, -0.019, 17.553], [8.36, 9.8, 17.165], [9.787, 8.813, 18.199], [9.963, 9.157, 21.414], [4.572, 9.247, 17.804], [2.929, 6.519, 19.076], [4.715, 8.831, 23.229], [6.341, 10.214, 17.588], [10.068, 6.038, 17.447], [1.168, 0.172, 19.547], [2.96, 1.184, 21.214], [1.014, 4.316, 17.542], [1.226, 5.293, 19.47], [4.742, 5.25, 19.572], [6.464, 3.905, 21.414], [8.161, 2.522, 19.904], [9.965, 3.909, 21.418], [6.38, 6.627, 19.203], [1.243, 5.656, 15.658], [4.714, 1.138, 23.169], [1.213, 6.39, 23.179], [4.716, 10.27, 21.698], [1.804, 1.737, 14.717], [8.214, 6.389, 23.174], [2.965, 3.909, 21.413], [4.771, 7.816, 19.185], [8.288, 0.041, 19.539], [4.734, 0.028, 19.564], [6.571, 1.319, 19.004], [1.217, 3.579, 23.228], [1.262, 7.851, 19.321], [6.464, 7.685, 22.804], [1.213, 10.272, 21.699], [10.484, 1.397, 15.303], [8.213, 3.579, 23.23], [1.798, 2.683, 18.382], [1.213, 8.833, 23.228], [9.962, 1.185, 21.218], [7.195, 3.047, 13.686], [4.958, 4.089, 17.525], [4.7, 2.362, 18.599], [5.291, 3.428, 15.817], [9.85, 1.343, 19.044], [9.83, 7.058, 19.209], [9.963, 7.685, 22.805], [9.965, 6.436, 21.22], [4.715, 6.389, 23.176], [6.463, 2.433, 22.804], [6.462, 1.184, 21.218], [1.214, 1.139, 23.171], [2.99, 1.314, 19.094], [8.212, 8.83, 23.229], [3.078, 5.14, 17.524], [6.462, 6.432, 21.221], [9.784, 3.413, 18.363], [9.964, 2.434, 22.804], [2.963, 7.686, 22.808], [8.252, 5.247, 19.535], [6.906, 3.563, 18.075], [1.214, 5.024, 21.705], [6.465, 9.155, 21.412], [4.715, 5.023, 21.703], [8.215, 1.138, 23.175], [1.229, 9.208, 17.754], [8.214, 5.021, 21.703], [2.963, 6.436, 21.224], [2.964, 2.434, 22.8], [8.215, 10.272, 21.701], [4.714, 3.58, 23.228], [7.922, 7.758, 19.245], [6.366, 6.329, 14.615], [8.526, 4.572, 14.306], [4.514, 3.039, 12.215], [8.733, 8.457, 13.937], [9.875, 1.746, 13.371], [0.098, 8.096, 13.024], [7.286, 0.978, 13.132], [3.406, 4.783, 14.662], [10.605, 0.514, 17.23], [3.255, 6.804, 15.386], [5.37, 4.416, 13.726], [3.173, 0.092, 14.582], [1.651, 3.892, 14.143], [7.49, 2.33, 15.67], [7.644, 8.127, 16.19]]}, "notes_on_the_results": {"known_limit": "Where our DFT code holds a lanthanide's 4f shell in the core, it uses pslibrary's PAW files with an added f projector. That projector was set by agreement with VASP, so a repeat in VASP isn't wholly independent. "}, "run_times": ["melt and quench of 2 cells with the learned potential PET-MAD, 64 runs (160 atoms): 2,062 to 4,887 s each on 4 vCPUs (AMD EPYC, Intel Xeon).", "r²SCAN relaxation in our DFT code, 120 runs (160 atoms): 135 to 909 s each on 16 vCPUs (AMD EPYC, Intel Xeon).", "HSE06 single point in our DFT code, 3 runs (160 atoms): 547 to 818 s each on 16 vCPUs (AMD EPYC)."]}